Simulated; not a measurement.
{"material": "V₂Ga₅ on AlN(0001)", "family": "contacts to nitride semiconductors", "design": {"semiconductor": "AlN", "face": "(0001)", "contact": "V2Ga5"}, "name": "V₂Ga₅ on AlN(0001)", "semiconductor": "AlN", "semiconductor_face": "(0001)", "contact": "V2Ga5", "contact_structure": "relaxed from COD 9008112", "contact_space_group": "P4/mbm", "spin": "none, so any magnetic order is left out", "terminating_element": null, "segregated_element": null, "method": "Periodic cells of alternating semiconductor and contact, each with two interfaces and its own orientation of the contact, which takes the strain. The learned potential PET-MAD chose each cell's endings and arrangement. Our DFT code then relaxed all but the semiconductor's middle in r²SCAN (PAW, 480 eV). A barrier joins r²SCAN's Fermi level to the bulk's HSE06 band edges through the electrostatic potential in that middle, with spin–orbit coupling in the valence edge. It is the named face's, and the interface energy is the mean of that face's and the opposite one's. The interface energy is against the bulk semiconductor and the strained contact, whose strain energy is the learned potential's, at the chemical potentials given, which are in the middle of any range that is left free, and against the pure element for any added atoms. That with no reservoir has each cell at the potentials that favour it least, of those that the two crystals allow. A relaxation has settled once its forces are under 0.12 eV/Å and the next step promises under 0.03 eV, or once they are under 0.35 eV/Å and two steps have gained under 0.03 eV.", "check_against_measurements": {"summary": "This method failed its comparison with measurements on such contacts. Against published electron barriers of 13 contacts on GaN and AlN, it was 1.16 eV off (root mean square), though studies of n-type and p-type layers differ by more than that among themselves. Within one study, the difference between two contacts was 1.00 eV off, which is worse than the 0.42 eV of predicting none. AlGaN₂, BN, most compounds and interface energies are unchecked. That comparison came before the search was made to favour stoichiometric faces, and a rerun of most of its cases was still worse than predicting none. The calculated gaps of GaN and AlN are 3.15 and 5.61 eV, against a measured 3.43 (Liu et al., MRS Proceedings) and 6.02 (Physical Review B 82, 075208, 2010). So these values are this method's, and aren't known to be a real contact's.", "properties": {}}, "notes": ["on this polar face the barrier is rough, as the potential's slope in the semiconductor's middle is followed in a straight line to the face", "every interface is clean and at 0 K; the search lets the outer 3 to 4 Å of each crystal mix, which for a reactive metal can take up most or all of the contact, as that may be only 11 Å thick", "the search is short and can miss the lowest arrangement, and the barriers have no image lowering or band bending", "the k-mesh is shifted to leave out the zone's centre, so states at a band's very edge aren't sampled; a negative barrier means that the Fermi level lies in the band, and its size is rough", "VASP supplied the band edges' small steps from the k-mesh to the true extrema, and the spin–orbit shift", "in choosing the cells, any more or less N than a stoichiometric face has was priced at whichever end of the semiconductor's range of chemical potentials favours it least", "the search could add or remove outer atoms, so the element that meets the contact needn't be the one that usually ends this face"], "electron_barrier_eV": 2.75, "hole_barrier_eV": 2.86, "hse06_band_gap_eV": 5.61, "interface_energy_J_per_m2": 1.95, "interface_energy_with_no_reservoir_J_per_m2": 2.02, "values_are": "means over the cells", "cells_without_a_result": 0, "barrier_standard_error_eV": 0.19, "barrier_standard_error_is": "from the 0.27 eV by which such a contact's cells usually scatter", "chemical_potentials_against_the_elements_eV": {"Al": -1.63, "N": -1.63, "V": -0.47, "Ga": -0.19}, "cells": [{"contact_face": "(110)", "contact_strains_percent": [1.3, -1.4], "area_angstrom2": 66.8, "formula": "Al72Ga60N72V24", "electron_barrier_eV": 2.92, "hole_barrier_eV": 2.69, "interface_energy_J_per_m2": 1.99, "rough_electron_barrier_at_the_opposite_face_eV": 1.88, "k_mesh": [6, 2, 1], "largest_force_eV_per_angstrom": 0.09, "relaxation_settled": true, "thickest_mixed_layer_angstrom": 0.0, "contact_atoms": 84, "contact_atoms_over_3.6_angstrom_from_the_semiconductors": 64, "structure_from_the_learned_potential": {"lattice_angstrom": [[0.0, 5.38, 0.0], [-12.424, 0.0, 0.0], [2.329, 1.566, 41.751]], "species": ["Ga", "Ga", "Ga", "Ga", "V", "V", "V", "V", "Ga", "Ga", "Ga", "Ga", "Ga", "Ga", "Ga", "Ga", "V", "V", "N", "N", "N", "N", "N", "N", "N", "N", "Al", "Al", "Al", "Al", "Al", "Al", "Al", "Al", "N", "N", "N", "N", "N", "N", "N", "N", "Al", "Al", "Al", "Al", "Al", "Al", "Al", "Al", "N", "N", "N", "N", "N", "N", "N", "N", "Al", "Al", "Al", "Al", "Al", "Al", "Al", "Al", "N", "N", "N", "N", "N", "N", "N", "N", "Al", "Al", "Al", "Al", "Al", "Al", "Al", "Al", "N", "N", "N", "N", "N", "N", "N", "N", "Al", "Al", "Al", "Al", "Al", "Al", "Al", "Al", "N", "N", "N", "N", "N", "N", "N", "N", "Al", "Al", "Al", "Al", "Al", "Al", "Al", "Al", "N", "N", "N", "N", "N", "N", "N", "N", "Al", "Al", "Al", "Al", "Al", "Al", "Al", "Al", "N", "N", "N", "N", "N", "N", "N", "N", "Al", "Al", "Al", "Al", "Al", "Al", "Al", "Al", "N", "N", "N", "N", "N", "N", "N", "N", "Al", "Al", "Al", "Al", "Al", "Al", "Al", "Al", "V", "Ga", "Ga", "V", "Ga", "Ga", "Ga", "Ga", "Ga", "Ga", "Ga", "V", "Ga", "V", "V", "V", "Ga", "Ga", "Ga", "Ga", "Ga", "Ga", "Ga", "Ga", "Ga", "Ga", "V", "V", "V", "V", "Ga", "Ga", "Ga", "Ga", "Ga", "Ga", "Ga", "Ga", "Ga", "Ga", "V", "V", "Ga", "Ga", "V", "V", "Ga", "Ga", "Ga", "Ga", "Ga", "Ga", "Ga", "Ga", "V", "V", "V", "V", "Ga", "Ga", "Ga", "Ga", "Ga", "Ga", "Ga", "Ga"], "cartesian_positions_angstrom": [[-10.153, 5.361, -14.301], [-10.04, 2.672, -14.302], [-4.028, 5.313, -14.318], [-3.747, 2.623, -14.317], [-12.324, 1.4, -14.204], [-12.325, 3.946, -14.198], [-7.87, 4.093, -14.204], [-7.869, 1.256, -14.197], [-1.85, 5.336, -13.091], [-5.924, 2.647, -13.086], [-1.646, 2.615, -12.473], [-6.125, 5.303, -12.474], [-11.386, 2.728, -12.143], [-8.807, 0.043, -12.143], [-11.954, 0.032, -12.127], [-8.246, 2.726, -12.127], [-3.919, 1.247, -12.087], [-3.853, 3.938, -12.089], [-3.205, 0.008, -10.37], [-4.56, 2.698, -10.37], [-1.521, 2.685, -10.291], [-6.243, -0.003, -10.291], [-10.891, 2.683, -10.257], [-9.298, 5.372, -10.258], [-12.385, 0.002, -10.236], [-7.803, 2.693, -10.237], [-6.188, 1.8, -9.746], [-1.578, 4.488, -9.746], [-9.337, 1.779, -9.631], [-10.852, 4.468, -9.631], [-0.016, 1.791, -9.625], [-4.712, 4.493, -9.636], [-7.748, 4.481, -9.625], [-3.053, 1.802, -9.636], [-6.2, 1.801, -7.836], [-1.564, 4.49, -7.836], [-4.666, 4.476, -7.778], [-3.099, 1.786, -7.778], [-10.863, 4.476, -7.767], [-9.325, 1.786, -7.768], [-0.0, 1.794, -7.76], [-7.764, 4.484, -7.761], [-0.01, 5.373, -7.174], [-7.755, 2.683, -7.174], [-3.104, 5.373, -7.173], [-1.553, 2.703, -7.17], [-4.662, 2.683, -7.173], [-6.212, 0.014, -7.17], [-10.872, 2.685, -7.143], [-9.317, 5.375, -7.143], [-9.318, -0.002, -5.267], [-10.87, 2.688, -5.267], [-6.21, 5.384, -5.285], [-7.76, 2.685, -5.286], [-3.105, 5.377, -5.287], [-4.66, 2.687, -5.287], [-0.005, -0.005, -5.286], [-1.555, 2.694, -5.285], [-10.874, 4.483, -4.668], [-0.004, 1.791, -4.673], [-7.762, 4.481, -4.673], [-9.315, 1.793, -4.668], [-4.659, 4.482, -4.676], [-6.21, 1.793, -4.669], [-1.555, 4.483, -4.669], [-3.107, 1.792, -4.676], [-10.871, 4.483, -2.781], [0.0, 1.793, -2.781], [-7.765, 4.483, -2.781], [-9.318, 1.793, -2.781], [-4.659, 4.483, -2.781], [-6.212, 1.793, -2.781], [-1.553, 4.483, -2.781], [-3.106, 1.793, -2.781], [-9.318, 0.0, -2.193], [-10.871, 2.69, -2.193], [-6.212, 5.38, -2.193], [-7.765, 2.69, -2.193], [-3.106, 5.38, -2.193], [-4.659, 2.69, -2.193], [0.0, 0.0, -2.193], [-1.553, 2.69, -2.193], [-9.318, 0.0, -0.294], [-10.871, 2.69, -0.294], [-6.212, 5.38, -0.294], [-7.765, 2.69, -0.294], [-3.106, 5.38, -0.294], [-4.659, 2.69, -0.294], [0.0, 0.0, -0.294], [-1.553, 2.69, -0.294], [-10.871, 4.483, 0.294], [0.0, 1.793, 0.294], [-7.765, 4.483, 0.294], [-9.318, 1.793, 0.294], [-4.659, 4.483, 0.294], [-6.212, 1.793, 0.294], [-1.553, 4.483, 0.294], [-3.106, 1.793, 0.294], [-10.871, 4.483, 2.193], [0.0, 1.793, 2.193], [-7.765, 4.483, 2.193], [-9.318, 1.793, 2.193], [-4.659, 4.483, 2.193], [-6.212, 1.793, 2.193], [-1.553, 4.483, 2.193], [-3.106, 1.793, 2.193], [-9.318, 0.0, 2.781], [-10.871, 2.69, 2.781], [-6.212, 5.38, 2.781], [-7.765, 2.69, 2.781], [-3.106, 5.38, 2.781], [-4.659, 2.69, 2.781], [0.0, 0.0, 2.781], [-1.553, 2.69, 2.781], [-9.325, -0.001, 4.683], [-10.88, 2.689, 4.686], [-6.204, 5.379, 4.683], [-7.765, 2.686, 4.681], [-3.098, 5.382, 4.699], [-4.649, 2.689, 4.687], [-0.008, 0.002, 4.698], [-1.553, 2.695, 4.697], [-10.879, 4.481, 5.26], [-0.007, 1.795, 5.277], [-7.765, 4.484, 5.236], [-9.326, 1.796, 5.249], [-4.651, 4.48, 5.261], [-6.204, 1.796, 5.25], [-1.553, 4.481, 5.291], [-3.099, 1.795, 5.277], [-7.764, 4.486, 7.13], [-9.33, 1.801, 7.156], [-6.199, 1.801, 7.157], [-10.878, 4.477, 7.172], [-4.65, 4.477, 7.172], [-0.014, 1.797, 7.204], [-3.092, 1.796, 7.205], [-1.552, 4.478, 7.234], [-7.765, 2.696, 7.693], [-6.214, 5.379, 7.695], [-9.314, 5.38, 7.695], [-4.651, 2.69, 7.754], [-10.879, 2.69, 7.753], [-3.118, 0.004, 7.768], [-12.41, 0.005, 7.768], [-1.552, 2.686, 7.802], [-6.226, 5.378, 9.586], [-9.302, 5.379, 9.585], [-7.766, 2.695, 9.592], [-3.149, 0.001, 9.696], [-12.38, 0.002, 9.695], [-4.65, 2.675, 9.688], [-10.883, 2.676, 9.686], [-1.554, 2.691, 9.812], [-6.238, 1.783, 10.177], [-9.295, 1.783, 10.177], [-7.765, 4.467, 10.201], [-1.551, 4.525, 10.25], [-4.716, 4.467, 10.257], [-10.814, 4.468, 10.257], [-3.135, 1.763, 10.35], [-12.397, 1.763, 10.354], [-1.562, 2.87, 12.461], [-6.292, 4.204, 12.595], [-9.265, 4.203, 12.596], [-1.566, 0.202, 12.68], [-6.277, 1.528, 12.705], [-9.266, 1.527, 12.707], [-3.802, 4.234, 13.199], [-11.75, 4.236, 13.206], [-11.81, 1.563, 13.281], [-3.736, 1.564, 13.292], [-7.776, 4.233, 14.776], [-5.535, 0.205, 14.924], [-1.568, 4.211, 14.8], [-5.529, 2.892, 14.931], [-10.014, 0.207, 14.925], [-10.021, 2.892, 14.932], [-1.561, 1.564, 14.818], [-7.775, 1.552, 14.823], [-11.813, 4.238, 16.273], [-11.808, 1.545, 16.297], [-3.739, 4.237, 16.279], [-3.741, 1.545, 16.297], [-9.188, 4.23, 17.092], [-9.188, 1.54, 17.096], [-6.363, 4.232, 17.091], [-6.36, 1.542, 17.096], [-1.562, 2.894, 17.103], [-1.562, 0.196, 17.11], [-7.772, 2.888, 18.917], [-7.772, 0.195, 18.916], [-0.129, 4.229, 18.923], [-0.131, 1.539, 18.925], [-2.989, 4.235, 18.924], [-2.985, 1.545, 18.926], [-9.974, 4.23, 19.72], [-9.972, 1.541, 19.722], [-5.572, 4.23, 19.718], [-5.572, 1.54, 19.723], [-1.557, 4.229, 21.152], [-1.563, 1.54, 21.155], [-3.783, 2.888, 21.166], [-3.784, 0.194, 21.167], [-7.774, 4.232, 21.179], [-7.771, 1.542, 21.179], [-11.758, 2.884, 21.169], [-11.759, 0.196, 21.169], [-5.57, 4.232, 22.619], [-5.569, 1.542, 22.631], [-9.973, 4.229, 22.634], [-9.973, 1.54, 22.624], [-2.981, 4.219, 23.393], [-3.002, 1.53, 23.399], [-0.117, 4.222, 23.399], [-0.138, 1.532, 23.393], [-7.769, 2.886, 23.446], [-7.771, 0.196, 23.446], [-1.559, 2.87, 25.188], [-1.557, 0.18, 25.187], [-6.292, 4.23, 25.245], [-6.352, 1.54, 25.259], [-9.182, 4.235, 25.26], [-9.242, 1.546, 25.246], [-3.769, 4.231, 26.014], [-3.8, 1.542, 25.977], [-11.737, 4.227, 25.978], [-11.767, 1.536, 26.012]]}, "structure_relaxed_in_r2scan": {"lattice_angstrom": [[0.0, 5.38, 0.0], [-12.424, 0.0, 0.0], [2.323, 1.577, 41.782]], "species": ["Ga", "Ga", "Ga", "Ga", "V", "V", "V", "V", "Ga", "Ga", "Ga", "Ga", "Ga", "Ga", "Ga", "Ga", "V", "V", "N", "N", "N", "N", "N", "N", "N", "N", "Al", "Al", "Al", "Al", "Al", "Al", "Al", "Al", "N", "N", "N", "N", "N", "N", "N", "N", "Al", "Al", "Al", "Al", "Al", "Al", "Al", "Al", "N", "N", "N", "N", "N", "N", "N", "N", "Al", "Al", "Al", "Al", "Al", "Al", "Al", "Al", "N", "N", "N", "N", "N", "N", "N", "N", "Al", "Al", "Al", "Al", "Al", "Al", "Al", "Al", "N", "N", "N", "N", "N", "N", "N", "N", "Al", "Al", "Al", "Al", "Al", "Al", "Al", "Al", "N", "N", "N", "N", "N", "N", "N", "N", "Al", "Al", "Al", "Al", "Al", "Al", "Al", "Al", "N", "N", "N", "N", "N", "N", "N", "N", "Al", "Al", "Al", "Al", "Al", "Al", "Al", "Al", "N", "N", "N", "N", "N", "N", "N", "N", "Al", "Al", "Al", "Al", "Al", "Al", "Al", "Al", "N", "N", "N", "N", "N", "N", "N", "N", "Al", "Al", "Al", "Al", "Al", "Al", "Al", "Al", "V", "Ga", "Ga", "V", "Ga", "Ga", "Ga", "Ga", "Ga", "Ga", "Ga", "V", "Ga", "V", "V", "V", "Ga", "Ga", "Ga", "Ga", "Ga", "Ga", "Ga", "Ga", "Ga", "Ga", "V", "V", "V", "V", "Ga", "Ga", "Ga", "Ga", "Ga", "Ga", "Ga", "Ga", "Ga", "Ga", "V", "V", "Ga", "Ga", "V", "V", "Ga", "Ga", "Ga", "Ga", "Ga", "Ga", "Ga", "Ga", "V", "V", "V", "V", "Ga", "Ga", "Ga", "Ga", "Ga", "Ga", "Ga", "Ga"], "cartesian_positions_angstrom": [[-10.156, 5.382, -14.319], [-10.033, 2.692, -14.318], [-4.043, 5.353, -14.326], [-3.723, 2.663, -14.326], [-12.325, 1.417, -14.187], [-12.323, 3.964, -14.193], [-7.864, 4.107, -14.187], [-7.867, 1.274, -14.193], [-1.865, 5.356, -13.106], [-5.9, 2.666, -13.105], [-1.64, 2.634, -12.477], [-6.126, 5.324, -12.477], [-11.355, 2.72, -12.149], [-8.835, 0.03, -12.149], [-11.971, 0.026, -12.118], [-8.218, 2.715, -12.118], [-3.919, 1.283, -12.064], [-3.846, 3.973, -12.064], [-3.208, 0.005, -10.345], [-4.557, 2.695, -10.345], [-1.521, 2.687, -10.245], [-6.244, -0.003, -10.245], [-10.885, 2.684, -10.234], [-9.303, 5.374, -10.234], [-12.394, 0.006, -10.203], [-7.794, 2.695, -10.203], [-6.184, 1.8, -9.756], [-1.581, 4.49, -9.755], [-9.333, 1.781, -9.637], [-10.856, 4.47, -9.637], [-0.013, 1.796, -9.629], [-4.716, 4.491, -9.629], [-7.752, 4.486, -9.629], [-3.049, 1.801, -9.629], [-6.198, 1.804, -7.812], [-1.567, 4.494, -7.812], [-4.664, 4.476, -7.753], [-3.1, 1.786, -7.753], [-10.864, 4.477, -7.749], [-9.325, 1.787, -7.749], [0.004, 1.795, -7.74], [-7.768, 4.485, -7.741], [-0.011, 5.374, -7.181], [-7.754, 2.685, -7.181], [-3.103, 5.373, -7.171], [-1.55, 2.705, -7.179], [-4.662, 2.683, -7.171], [-6.214, 0.015, -7.179], [-10.87, 2.687, -7.149], [-9.319, 5.376, -7.149], [-9.319, -0.001, -5.261], [-10.87, 2.689, -5.261], [-6.211, 5.386, -5.279], [-7.76, 2.686, -5.279], [-3.106, 5.377, -5.275], [-4.659, 2.688, -5.275], [-0.004, -0.004, -5.279], [-1.554, 2.696, -5.279], [-10.874, 4.483, -4.674], [-0.004, 1.792, -4.681], [-7.762, 4.482, -4.681], [-9.314, 1.794, -4.674], [-4.66, 4.484, -4.681], [-6.21, 1.794, -4.675], [-1.554, 4.484, -4.675], [-3.105, 1.793, -4.681], [-10.871, 4.483, -2.781], [0.0, 1.793, -2.781], [-7.765, 4.483, -2.781], [-9.318, 1.793, -2.781], [-4.659, 4.483, -2.781], [-6.212, 1.793, -2.781], [-1.553, 4.483, -2.781], [-3.106, 1.793, -2.781], [-9.318, 0.0, -2.193], [-10.871, 2.69, -2.193], [-6.212, 5.38, -2.193], [-7.765, 2.69, -2.193], [-3.106, 5.38, -2.193], [-4.659, 2.69, -2.193], [0.0, 0.0, -2.193], [-1.553, 2.69, -2.193], [-9.318, 0.0, -0.294], [-10.871, 2.69, -0.294], [-6.212, 5.38, -0.294], [-7.765, 2.69, -0.294], [-3.106, 5.38, -0.294], [-4.659, 2.69, -0.294], [0.0, 0.0, -0.294], [-1.553, 2.69, -0.294], [-10.871, 4.483, 0.294], [0.0, 1.793, 0.294], [-7.765, 4.483, 0.294], [-9.318, 1.793, 0.294], [-4.659, 4.483, 0.294], [-6.212, 1.793, 0.294], [-1.553, 4.483, 0.294], [-3.106, 1.793, 0.294], [-10.871, 4.483, 2.193], [0.0, 1.793, 2.193], [-7.765, 4.483, 2.193], [-9.318, 1.793, 2.193], [-4.659, 4.483, 2.193], [-6.212, 1.793, 2.193], [-1.553, 4.483, 2.193], [-3.106, 1.793, 2.193], [-9.318, 0.0, 2.781], [-10.871, 2.69, 2.781], [-6.212, 5.38, 2.781], [-7.765, 2.69, 2.781], [-3.106, 5.38, 2.781], [-4.659, 2.69, 2.781], [0.0, 0.0, 2.781], [-1.553, 2.69, 2.781], [-9.322, -0.002, 4.676], [-10.875, 2.686, 4.674], [-6.208, 5.378, 4.676], [-7.765, 2.684, 4.674], [-3.104, 5.377, 4.68], [-4.654, 2.687, 4.674], [-0.001, -0.002, 4.68], [-1.553, 2.691, 4.682], [-10.875, 4.476, 5.273], [-0.003, 1.79, 5.278], [-7.765, 4.479, 5.257], [-9.323, 1.793, 5.269], [-4.654, 4.476, 5.273], [-6.206, 1.793, 5.269], [-1.553, 4.484, 5.283], [-3.103, 1.79, 5.278], [-7.764, 4.475, 7.143], [-9.328, 1.794, 7.165], [-6.202, 1.794, 7.165], [-10.875, 4.469, 7.169], [-4.654, 4.469, 7.168], [-0.007, 1.788, 7.176], [-3.099, 1.789, 7.177], [-1.553, 4.485, 7.187], [-7.765, 2.686, 7.742], [-6.213, 5.371, 7.733], [-9.316, 5.371, 7.733], [-4.645, 2.679, 7.783], [-10.885, 2.679, 7.783], [-3.115, -0.003, 7.781], [-12.414, -0.004, 7.781], [-1.553, 2.692, 7.778], [-6.228, 5.369, 9.613], [-9.301, 5.369, 9.613], [-7.765, 2.677, 9.636], [-3.15, -0.016, 9.68], [-12.379, -0.016, 9.681], [-4.63, 2.659, 9.7], [-10.9, 2.659, 9.699], [-1.553, 2.699, 9.685], [-6.215, 1.773, 10.233], [-9.315, 1.773, 10.233], [-7.764, 4.458, 10.249], [-1.553, 4.509, 10.306], [-4.706, 4.452, 10.288], [-10.823, 4.452, 10.288], [-3.066, 1.754, 10.339], [-12.464, 1.754, 10.338], [-1.56, 2.935, 12.671], [-6.237, 4.245, 12.604], [-9.309, 4.246, 12.604], [-1.561, 0.225, 12.734], [-6.274, 1.558, 12.75], [-9.269, 1.559, 12.751], [-3.778, 4.268, 13.242], [-11.767, 4.268, 13.245], [-11.811, 1.59, 13.345], [-3.733, 1.59, 13.345], [-7.774, 4.259, 14.76], [-5.519, 0.211, 14.972], [-1.559, 4.252, 14.878], [-5.512, 2.941, 14.972], [-10.027, 0.213, 14.971], [-10.034, 2.938, 14.972], [-1.562, 1.6, 14.889], [-7.771, 1.575, 14.816], [-11.801, 4.267, 16.347], [-11.803, 1.572, 16.347], [-3.741, 4.267, 16.342], [-3.744, 1.572, 16.351], [-9.176, 4.263, 17.123], [-9.171, 1.573, 17.11], [-6.375, 4.263, 17.119], [-6.368, 1.573, 17.114], [-1.561, 2.928, 17.165], [-1.56, 0.227, 17.16], [-7.772, 2.916, 18.938], [-7.772, 0.227, 18.939], [-0.132, 4.264, 18.958], [-0.141, 1.572, 18.959], [-2.982, 4.264, 18.959], [-2.986, 1.572, 18.958], [-9.964, 4.261, 19.74], [-9.959, 1.571, 19.739], [-5.586, 4.261, 19.741], [-5.579, 1.571, 19.739], [-1.553, 4.259, 21.201], [-1.568, 1.569, 21.202], [-3.801, 2.923, 21.152], [-3.802, 0.216, 21.151], [-7.781, 4.261, 21.216], [-7.763, 1.571, 21.216], [-11.742, 2.904, 21.151], [-11.743, 0.235, 21.152], [-5.557, 4.259, 22.673], [-5.549, 1.57, 22.69], [-9.995, 4.26, 22.689], [-9.987, 1.57, 22.674], [-2.998, 4.256, 23.417], [-3.028, 1.567, 23.424], [-0.093, 4.257, 23.423], [-0.122, 1.566, 23.418], [-7.773, 2.915, 23.468], [-7.772, 0.226, 23.47], [-1.557, 2.909, 25.208], [-1.564, 0.219, 25.208], [-6.262, 4.261, 25.255], [-6.357, 1.572, 25.269], [-9.187, 4.261, 25.269], [-9.283, 1.571, 25.254], [-3.763, 4.257, 26.01], [-3.825, 1.568, 25.941], [-11.72, 4.258, 25.943], [-11.78, 1.568, 26.009]]}}, {"contact_face": "(100)", "contact_strains_percent": [4.6, 1.3], "area_angstrom2": 50.1, "formula": "Al54Ga35N54V12", "electron_barrier_eV": 2.58, "hole_barrier_eV": 3.03, "interface_energy_J_per_m2": 1.9, "rough_electron_barrier_at_the_opposite_face_eV": 2.67, "k_mesh": [6, 4, 1], "largest_force_eV_per_angstrom": 0.08, "relaxation_settled": true, "thickest_mixed_layer_angstrom": 0.0, "contact_atoms": 47, "contact_atoms_over_3.6_angstrom_from_the_semiconductors": 36, "structure_from_the_learned_potential": {"lattice_angstrom": [[0.0, 5.38, 0.0], [-9.318, 0.0, 0.0], [3.032, -1.115, 38.198]], "species": ["Ga", "V", "V", "Ga", "Ga", "V", "V", "Ga", "Ga", "Ga", "Ga", "Ga", "Ga", "N", "N", "N", "N", "N", "N", "Al", "Al", "Al", "Al", "Al", "Al", "N", "N", "N", "N", "N", "N", "Al", "Al", "Al", "Al", "Al", "Al", "N", "N", "N", "N", "N", "N", "Al", "Al", "Al", "Al", "Al", "Al", "N", "N", "N", "N", "N", "N", "Al", "Al", "Al", "Al", "Al", "Al", "N", "N", "N", "N", "N", "N", "Al", "Al", "Al", "Al", "Al", "Al", "N", "N", "N", "N", "N", "N", "Al", "Al", "Al", "Al", "Al", "Al", "N", "N", "N", "N", "N", "N", "Al", "Al", "Al", "Al", "Al", "Al", "N", "N", "N", "N", "N", "N", "Al", "Al", "Al", "Al", "Al", "Al", "N", "N", "N", "N", "N", "N", "Al", "Al", "Al", "Al", "Al", "Al", "Ga", "Ga", "Ga", "Ga", "Ga", "Ga", "V", "V", "Ga", "Ga", "Ga", "Ga", "V", "V", "Ga", "Ga", "Ga", "Ga", "Ga", "Ga", "V", "V", "Ga", "Ga", "Ga", "Ga", "V", "V", "Ga", "Ga", "Ga", "Ga", "Ga", "Ga"], "cartesian_positions_angstrom": [[-1.315, 2.725, -14.694], [-8.215, 1.315, -14.574], [-8.217, 4.115, -14.572], [-1.323, 0.028, -14.408], [-5.932, 2.703, -14.028], [-3.519, 4.031, -13.929], [-3.508, 1.414, -13.928], [-5.877, 0.022, -13.778], [-8.05, 2.716, -12.329], [-8.742, 0.021, -12.329], [-1.953, 2.66, -12.218], [-4.507, 2.773, -12.009], [-3.303, 0.04, -11.956], [-9.273, 5.37, -10.408], [-7.786, 2.686, -10.38], [-1.571, 2.683, -10.307], [-6.194, 5.372, -10.207], [-4.668, 2.698, -10.142], [-3.101, 0.006, -10.1], [-9.309, 1.773, -9.735], [-7.708, 4.48, -9.713], [-6.246, 1.742, -9.692], [-1.498, 4.484, -9.688], [-4.72, 4.51, -9.57], [-3.107, 1.806, -9.558], [-0.003, 1.781, -7.841], [-1.526, 4.476, -7.804], [-7.783, 4.468, -7.808], [-6.23, 1.808, -7.783], [-3.097, 1.802, -7.715], [-4.654, 4.482, -7.706], [-6.23, 0.005, -7.188], [-7.775, 2.69, -7.183], [-9.306, 5.377, -7.181], [-1.532, 2.692, -7.16], [-3.09, 5.368, -7.153], [-4.678, 2.688, -7.14], [-6.221, 5.38, -5.285], [-7.774, 2.689, -5.288], [-3.095, 5.375, -5.268], [-4.664, 2.682, -5.259], [0.001, 0.005, -5.289], [-1.542, 2.692, -5.277], [-7.766, 4.482, -4.679], [0.003, 1.792, -4.671], [-4.663, 4.484, -4.681], [-6.22, 1.789, -4.676], [-1.546, 4.484, -4.67], [-3.103, 1.792, -4.675], [-7.765, 4.483, -2.781], [0.0, 1.793, -2.781], [-4.659, 4.483, -2.781], [-6.212, 1.793, -2.781], [-1.553, 4.483, -2.781], [-3.106, 1.793, -2.781], [-6.212, 5.38, -2.193], [-7.765, 2.69, -2.193], [-3.106, 5.38, -2.193], [-4.659, 2.69, -2.193], [0.0, 0.0, -2.193], [-1.553, 2.69, -2.193], [-6.212, 5.38, -0.294], [-7.765, 2.69, -0.294], [-3.106, 5.38, -0.294], [-4.659, 2.69, -0.294], [0.0, 0.0, -0.294], [-1.553, 2.69, -0.294], [-7.765, 4.483, 0.294], [0.0, 1.793, 0.294], [-4.659, 4.483, 0.294], [-6.212, 1.793, 0.294], [-1.553, 4.483, 0.294], [-3.106, 1.793, 0.294], [-7.765, 4.483, 2.193], [0.0, 1.793, 2.193], [-4.659, 4.483, 2.193], [-6.212, 1.793, 2.193], [-1.553, 4.483, 2.193], [-3.106, 1.793, 2.193], [-6.212, 5.38, 2.781], [-7.765, 2.69, 2.781], [-3.106, 5.38, 2.781], [-4.659, 2.69, 2.781], [0.0, 0.0, 2.781], [-1.553, 2.69, 2.781], [-6.215, 5.379, 4.691], [-7.775, 2.69, 4.69], [-3.096, 5.38, 4.689], [-4.656, 2.688, 4.687], [-0.002, 0.002, 4.689], [-1.551, 2.692, 4.69], [-7.775, 4.483, 5.264], [-0.008, 1.788, 5.277], [-4.651, 4.486, 5.248], [-6.218, 1.8, 5.25], [-1.546, 4.48, 5.276], [-3.098, 1.794, 5.264], [-4.641, 4.491, 7.152], [-6.227, 1.809, 7.157], [-3.093, 1.797, 7.18], [-7.78, 4.485, 7.18], [-1.536, 4.476, 7.2], [-0.016, 1.781, 7.201], [-6.206, 0.004, 7.682], [-4.659, 2.695, 7.701], [-3.088, 0.001, 7.739], [-7.787, 2.691, 7.741], [-1.553, 2.692, 7.791], [0.0, 5.379, 7.798], [-6.186, 0.008, 9.565], [-4.672, 2.691, 9.599], [-3.07, 0.0, 9.652], [-7.809, 2.686, 9.663], [-1.566, 2.689, 9.739], [-9.302, 5.367, 9.763], [-6.229, 1.79, 10.15], [-4.652, 4.478, 10.183], [-3.145, 1.788, 10.241], [-7.694, 4.475, 10.23], [-0.015, 1.792, 10.358], [-1.562, 4.472, 10.359], [-6.362, 4.257, 12.541], [-6.346, 1.571, 12.66], [-3.813, 4.271, 12.71], [-3.769, 1.594, 12.77], [-0.434, 1.652, 13.12], [-0.996, 4.343, 13.195], [-5.171, 0.255, 14.693], [-5.183, 2.94, 14.705], [-7.646, 4.301, 14.791], [-7.629, 1.614, 14.816], [-2.927, 4.294, 15.278], [-2.898, 1.608, 15.298], [-0.574, 2.975, 15.644], [-0.565, 0.269, 15.641], [-5.633, 4.291, 16.883], [-5.624, 1.599, 16.877], [-8.295, 4.301, 17.343], [-8.281, 1.612, 17.323], [-1.631, 4.301, 17.79], [-1.628, 1.611, 17.785], [-6.676, 2.957, 19.012], [-6.674, 0.257, 19.01], [-4.263, 4.299, 19.215], [-4.247, 1.609, 19.168], [-8.906, 4.296, 19.901], [-8.914, 1.606, 19.86], [-2.043, 2.952, 20.059], [-2.041, 0.261, 20.059], [-6.289, 4.294, 21.318], [-6.273, 1.604, 21.269], [-3.642, 4.296, 21.803], [-3.684, 1.608, 21.75], [-0.984, 4.297, 22.141], [-0.992, 1.606, 22.116]]}, "structure_relaxed_in_r2scan": {"lattice_angstrom": [[0.0, 5.38, 0.0], [-9.318, 0.0, 0.0], [2.974, -1.098, 38.085]], "species": ["Ga", "V", "V", "Ga", "Ga", "V", "V", "Ga", "Ga", "Ga", "Ga", "Ga", "Ga", "N", "N", "N", "N", "N", "N", "Al", "Al", "Al", "Al", "Al", "Al", "N", "N", "N", "N", "N", "N", "Al", "Al", "Al", "Al", "Al", "Al", "N", "N", "N", "N", "N", "N", "Al", "Al", "Al", "Al", "Al", "Al", "N", "N", "N", "N", "N", "N", "Al", "Al", "Al", "Al", "Al", "Al", "N", "N", "N", "N", "N", "N", "Al", "Al", "Al", "Al", "Al", "Al", "N", "N", "N", "N", "N", "N", "Al", "Al", "Al", "Al", "Al", "Al", "N", "N", "N", "N", "N", "N", "Al", "Al", "Al", "Al", "Al", "Al", "N", "N", "N", "N", "N", "N", "Al", "Al", "Al", "Al", "Al", "Al", "N", "N", "N", "N", "N", "N", "Al", "Al", "Al", "Al", "Al", "Al", "Ga", "Ga", "Ga", "Ga", "Ga", "Ga", "V", "V", "Ga", "Ga", "Ga", "Ga", "V", "V", "Ga", "Ga", "Ga", "Ga", "Ga", "Ga", "V", "V", "Ga", "Ga", "Ga", "Ga", "V", "V", "Ga", "Ga", "Ga", "Ga", "Ga", "Ga"], "cartesian_positions_angstrom": [[-1.191, 2.721, -14.588], [-8.209, 1.316, -14.578], [-8.206, 4.116, -14.578], [-1.258, 0.03, -14.411], [-5.919, 2.714, -13.985], [-3.406, 4.014, -13.914], [-3.405, 1.426, -13.918], [-5.797, 0.029, -13.837], [-7.955, 2.715, -12.333], [-8.688, 0.024, -12.336], [-1.979, 2.703, -12.163], [-4.548, 2.738, -12.01], [-3.234, 0.036, -11.955], [-9.277, 5.372, -10.396], [-7.78, 2.688, -10.348], [-1.58, 2.685, -10.26], [-6.201, 5.376, -10.174], [-4.67, 2.699, -10.124], [-3.098, 0.004, -10.073], [-9.312, 1.777, -9.741], [-7.715, 4.483, -9.712], [-6.244, 1.75, -9.691], [-1.501, 4.487, -9.684], [-4.714, 4.51, -9.584], [-3.115, 1.804, -9.562], [-0.005, 1.782, -7.822], [-1.527, 4.481, -7.78], [-7.787, 4.468, -7.787], [-6.231, 1.81, -7.761], [-3.101, 1.804, -7.701], [-4.655, 4.482, -7.697], [-6.23, 0.005, -7.197], [-7.777, 2.69, -7.182], [-9.308, 5.38, -7.179], [-1.534, 2.694, -7.166], [-3.093, 5.37, -7.161], [-4.679, 2.69, -7.144], [-6.222, 5.381, -5.279], [-7.775, 2.691, -5.278], [-3.097, 5.376, -5.263], [-4.665, 2.684, -5.252], [0.0, 0.006, -5.278], [-1.544, 2.693, -5.27], [-7.766, 4.484, -4.685], [0.002, 1.794, -4.676], [-4.664, 4.485, -4.688], [-6.22, 1.79, -4.682], [-1.548, 4.485, -4.677], [-3.104, 1.793, -4.683], [-7.765, 4.483, -2.781], [0.0, 1.793, -2.781], [-4.659, 4.483, -2.781], [-6.212, 1.793, -2.781], [-1.553, 4.483, -2.781], [-3.106, 1.793, -2.781], [-6.212, 5.38, -2.193], [-7.765, 2.69, -2.193], [-3.106, 5.38, -2.193], [-4.659, 2.69, -2.193], [0.0, 0.0, -2.193], [-1.553, 2.69, -2.193], [-6.212, 5.38, -0.294], [-7.765, 2.69, -0.294], [-3.106, 5.38, -0.294], [-4.659, 2.69, -0.294], [0.0, 0.0, -0.294], [-1.553, 2.69, -0.294], [-7.765, 4.483, 0.294], [0.0, 1.793, 0.294], [-4.659, 4.483, 0.294], [-6.212, 1.793, 0.294], [-1.553, 4.483, 0.294], [-3.106, 1.793, 0.294], [-7.765, 4.483, 2.193], [0.0, 1.793, 2.193], [-4.659, 4.483, 2.193], [-6.212, 1.793, 2.193], [-1.553, 4.483, 2.193], [-3.106, 1.793, 2.193], [-6.212, 5.38, 2.781], [-7.765, 2.69, 2.781], [-3.106, 5.38, 2.781], [-4.659, 2.69, 2.781], [0.0, 0.0, 2.781], [-1.553, 2.69, 2.781], [-6.212, 5.376, 4.682], [-7.774, 2.688, 4.682], [-3.092, 5.378, 4.682], [-4.654, 2.686, 4.679], [-0.001, 0.001, 4.682], [-1.549, 2.691, 4.685], [-7.773, 4.481, 5.27], [-0.006, 1.786, 5.285], [-4.647, 4.484, 5.253], [-6.217, 1.797, 5.255], [-1.542, 4.478, 5.287], [-3.095, 1.791, 5.272], [-4.636, 4.488, 7.143], [-6.225, 1.805, 7.146], [-3.092, 1.79, 7.174], [-7.772, 4.481, 7.17], [-1.531, 4.47, 7.201], [-0.013, 1.777, 7.196], [-6.201, 0.001, 7.697], [-4.658, 2.691, 7.713], [-3.085, -0.005, 7.76], [-7.784, 2.688, 7.759], [-1.551, 2.682, 7.812], [0.011, 5.373, 7.818], [-6.18, 0.008, 9.564], [-4.673, 2.688, 9.592], [-3.068, -0.01, 9.664], [-7.806, 2.686, 9.659], [-1.566, 2.675, 9.748], [-9.288, 5.361, 9.768], [-6.224, 1.788, 10.166], [-4.656, 4.469, 10.206], [-3.157, 1.783, 10.269], [-7.677, 4.471, 10.266], [-0.002, 1.786, 10.387], [-1.548, 4.466, 10.356], [-6.358, 4.229, 12.516], [-6.544, 1.54, 12.629], [-3.81, 4.279, 12.701], [-3.923, 1.596, 12.716], [-0.339, 1.671, 13.088], [-1.027, 4.353, 13.195], [-5.171, 0.271, 14.654], [-5.172, 2.947, 14.659], [-7.645, 4.312, 14.751], [-7.647, 1.626, 14.792], [-2.952, 4.306, 15.236], [-2.918, 1.616, 15.218], [-0.615, 2.986, 15.572], [-0.612, 0.272, 15.567], [-5.644, 4.303, 16.831], [-5.652, 1.613, 16.822], [-8.31, 4.313, 17.268], [-8.297, 1.623, 17.236], [-1.655, 4.314, 17.702], [-1.634, 1.622, 17.701], [-6.726, 2.96, 18.96], [-6.727, 0.281, 18.962], [-4.295, 4.311, 19.123], [-4.294, 1.621, 19.138], [-8.946, 4.31, 19.795], [-8.956, 1.62, 19.761], [-2.056, 2.963, 19.967], [-2.057, 0.282, 19.967], [-6.296, 4.31, 21.23], [-6.232, 1.619, 21.203], [-3.655, 4.31, 21.669], [-3.67, 1.621, 21.684], [-0.987, 4.312, 22.032], [-1.046, 1.622, 22.032]]}}], "notes_on_the_results": {"notes": ["the search could add or remove atoms at the chemical potentials given, as if from a reservoir, and the interface energy includes what that gained; had the two crystals been their only source, with pure elements left over, the same cells would give 2.02 J/m², or less if those elements reacted in turn"]}, "run_times": ["structure search with the learned potential PET-MAD, 2 runs (155 to 228 atoms): 937 to 992 s each on 16 vCPUs (AMD EPYC).", "r²SCAN relaxation in our DFT code, 2 runs (155 to 228 atoms): 292 to 901 s each on 16 vCPUs (AMD EPYC).", "r²SCAN single point in our DFT code (228 atoms): 2,570 s on 16 vCPUs (Intel Xeon).", "r²SCAN single point in our DFT code (155 atoms): 189 s on 16 vCPUs (AMD EPYC)."]}